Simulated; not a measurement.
{"series": "A film of a wurtzite-type crystal (0001), 8 cation planes thick, at the polar bulk's lattice, between Ru(0001) electrodes, with 1 N added for each outermost cation at the top face", "what_changes": "the film", "about": "These values are gathered from the members' own records, and the series may have further members that aren't given here. A pair of members is compared in the methods that have both. The methods disagree on it if two put it in opposite orders, each by more than any stated margin, and it's otherwise too close to tell if one is within that margin. Signs are counted likewise. A percentage is null where the mean size is within the margin. Agreement between methods doesn't show that they're right.", "quantities": [{"quantity": "the electron barrier at the top electrode, with the polarisation pointing towards it, with HSE06's band edges, in eV", "methods_and_checks": ["Each is a shorted, periodic stack at 0 K, relaxed in r²SCAN+rVV10 in VASP from one domain, with interfaces that the learned potential PET-MAD proposed. The other methods are single points on that structure. The electrodes are strained onto the film, by amounts and in cells that can differ between members. An alloy is one ordered arrangement. A stack with an electrode of pure Fe, Co or Ni has collinear spin, and any other has no spin, even if it's magnetic. A barrier is the distance from the Fermi level to the film's band edge, extrapolated to its outermost cations along the straight line of the electrostatic potential at its middle's atoms, whose slope is the field. In a polar (001) fluorite that line is fitted with a tail from each face, which falls to 31% a plane, so its field is the one that the middle would have without the faces' distortions. The values with HSE06's edges are r²SCAN+rVV10's, moved by HSE06's shift of the edge in the film's bulk, so for one bulk their changes are r²SCAN+rVV10's own. These ideal interfaces miss our marks against measured ones, which are rough, oxidised and full of defects. Our 52 barriers with HSE06's edges are a mean of 0.6 eV (28%) off, counting three that we couldn't calculate as wholly wrong, and their changes between electrodes 0.47 eV (94%), with 71% of signs right. In GaN the Fermi level always came out too near the valence band, by up to 1.2 eV. In our own tests, HSE06 in the whole stack differed from its edges alone by a mean of 0.15 eV, and by up to 0.7 (25%). An electrode twice as thick moved two stacks' barriers by up to 0.07 eV (3%), and Quantum ESPRESSO matched VASP's PBEsol barriers to a mean of 0.01 eV (under 1%). Faces of nearly the same energy can have very different barriers, and the search can miss a lower one. Between HfO₂, Hf₀.₅Zr₀.₅O₂ and ZrO₂ on one electrode, beyond the usual shift between those films, 30% of the barriers differed by over 0.25 eV (14% of their mean), and the worst by 2.5 eV, which can reverse the change on switching. So such a difference may come from the face that was found, and not from the film or electrode."], "members": [{"member": "AlN", "note": "Its cell has 25 Å², with an electrode strained by up to 1%. It has doubts on the k-mesh.", "HSE06's edges on r²SCAN+rVV10's line-up": 3.31}, {"member": "Al₀.₆₇Sc₀.₃₃N", "note": "Its cell has 83 Å², with an electrode strained by up to 1%.", "HSE06's edges on r²SCAN+rVV10's line-up": 2.31}]}, {"quantity": "the electron barrier at the top electrode, with the polarisation pointing towards it, in eV", "methods_and_checks": ["Each is a shorted, periodic stack at 0 K, relaxed in r²SCAN+rVV10 in VASP from one domain, with interfaces that the learned potential PET-MAD proposed. The other methods are single points on that structure. The electrodes are strained onto the film, by amounts and in cells that can differ between members. An alloy is one ordered arrangement. A stack with an electrode of pure Fe, Co or Ni has collinear spin, and any other has no spin, even if it's magnetic. A barrier is the distance from the Fermi level to the film's band edge, extrapolated to its outermost cations along the straight line of the electrostatic potential at its middle's atoms, whose slope is the field. In a polar (001) fluorite that line is fitted with a tail from each face, which falls to 31% a plane, so its field is the one that the middle would have without the faces' distortions. These ideal interfaces miss our marks against measured ones, which are rough, oxidised and full of defects. Our 52 barriers with HSE06's edges are a mean of 0.6 eV (28%) off, counting three that we couldn't calculate as wholly wrong, and their changes between electrodes 0.47 eV (94%), with 71% of signs right. In GaN the Fermi level always came out too near the valence band, by up to 1.2 eV. In our own tests, HSE06 in the whole stack differed from its edges alone by a mean of 0.15 eV, and by up to 0.7 (25%). An electrode twice as thick moved two stacks' barriers by up to 0.07 eV (3%), and Quantum ESPRESSO matched VASP's PBEsol barriers to a mean of 0.01 eV (under 1%). Faces of nearly the same energy can have very different barriers, and the search can miss a lower one. Between HfO₂, Hf₀.₅Zr₀.₅O₂ and ZrO₂ on one electrode, beyond the usual shift between those films, 30% of the barriers differed by over 0.25 eV (14% of their mean), and the worst by 2.5 eV, which can reverse the change on switching. So such a difference may come from the face that was found, and not from the film or electrode."], "members": [{"member": "AlN", "note": "Its cell has 25 Å², with an electrode strained by up to 1%. It has doubts on the k-mesh.", "r²SCAN+rVV10": 3.22, "PBEsol": 2.71, "LDA": 2.82, "RPBE": 2.79, "TASK": 4.13}, {"member": "Al₀.₆₇Sc₀.₃₃N", "note": "Its cell has 83 Å², with an electrode strained by up to 1%.", "r²SCAN+rVV10": 1.97, "PBEsol": 1.65, "LDA": 1.62, "RPBE": 1.75, "TASK": 2.43}], "agreement": {"margin": 0.05, "all methods": {"on_each_member's_sign": {"agree": 2, "disagree": 0}, "on_each_pair's_order": {"agree": 1, "disagree": 0}}, "PBEsol against r²SCAN+rVV10": {"on_each_member's_sign": {"agree": 2, "disagree": 0}, "on_each_pair's_order": {"agree": 1, "disagree": 0}, "mean_difference": -0.415, "mean_absolute_difference_as_percent_of_the_mean_size": 16.0, "mean_absolute_difference_in_changes_between_members_as_percent_of_their_mean_size": 15.2}, "LDA against r²SCAN+rVV10": {"on_each_member's_sign": {"agree": 2, "disagree": 0}, "on_each_pair's_order": {"agree": 1, "disagree": 0}, "mean_difference": -0.375, "mean_absolute_difference_as_percent_of_the_mean_size": 14.5, "mean_absolute_difference_in_changes_between_members_as_percent_of_their_mean_size": 4.0}, "RPBE against r²SCAN+rVV10": {"on_each_member's_sign": {"agree": 2, "disagree": 0}, "on_each_pair's_order": {"agree": 1, "disagree": 0}, "mean_difference": -0.325, "mean_absolute_difference_as_percent_of_the_mean_size": 12.5, "mean_absolute_difference_in_changes_between_members_as_percent_of_their_mean_size": 16.8}, "TASK against r²SCAN+rVV10": {"on_each_member's_sign": {"agree": 2, "disagree": 0}, "on_each_pair's_order": {"agree": 1, "disagree": 0}, "mean_difference": 0.685, "mean_absolute_difference_as_percent_of_the_mean_size": 26.4, "mean_absolute_difference_in_changes_between_members_as_percent_of_their_mean_size": 36.0}}}, {"quantity": "the electron barrier at the top electrode, with the polarisation pointing away from it, with HSE06's band edges, in eV", "methods_and_checks": ["Each is a shorted, periodic stack at 0 K, relaxed in r²SCAN+rVV10 in VASP from one domain, with interfaces that the learned potential PET-MAD proposed. The other methods are single points on that structure. The electrodes are strained onto the film, by amounts and in cells that can differ between members. An alloy is one ordered arrangement. A stack with an electrode of pure Fe, Co or Ni has collinear spin, and any other has no spin, even if it's magnetic. A barrier is the distance from the Fermi level to the film's band edge, extrapolated to its outermost cations along the straight line of the electrostatic potential at its middle's atoms, whose slope is the field. In a polar (001) fluorite that line is fitted with a tail from each face, which falls to 31% a plane, so its field is the one that the middle would have without the faces' distortions. The values with HSE06's edges are r²SCAN+rVV10's, moved by HSE06's shift of the edge in the film's bulk, so for one bulk their changes are r²SCAN+rVV10's own. These ideal interfaces miss our marks against measured ones, which are rough, oxidised and full of defects. Our 52 barriers with HSE06's edges are a mean of 0.6 eV (28%) off, counting three that we couldn't calculate as wholly wrong, and their changes between electrodes 0.47 eV (94%), with 71% of signs right. In GaN the Fermi level always came out too near the valence band, by up to 1.2 eV. In our own tests, HSE06 in the whole stack differed from its edges alone by a mean of 0.15 eV, and by up to 0.7 (25%). An electrode twice as thick moved two stacks' barriers by up to 0.07 eV (3%), and Quantum ESPRESSO matched VASP's PBEsol barriers to a mean of 0.01 eV (under 1%). Faces of nearly the same energy can have very different barriers, and the search can miss a lower one. Between HfO₂, Hf₀.₅Zr₀.₅O₂ and ZrO₂ on one electrode, beyond the usual shift between those films, 30% of the barriers differed by over 0.25 eV (14% of their mean), and the worst by 2.5 eV, which can reverse the change on switching. So such a difference may come from the face that was found, and not from the film or electrode."], "members": [{"member": "AlN", "note": "Its cell has 25 Å², with an electrode strained by up to 1%. It has doubts on the k-mesh.", "HSE06's edges on r²SCAN+rVV10's line-up": 3.42}, {"member": "Al₀.₆₇Sc₀.₃₃N", "note": "Its cell has 83 Å², with an electrode strained by up to 1%.", "HSE06's edges on r²SCAN+rVV10's line-up": 2.82}]}, {"quantity": "the electron barrier at the top electrode, with the polarisation pointing away from it, in eV", "methods_and_checks": ["Each is a shorted, periodic stack at 0 K, relaxed in r²SCAN+rVV10 in VASP from one domain, with interfaces that the learned potential PET-MAD proposed. The other methods are single points on that structure. The electrodes are strained onto the film, by amounts and in cells that can differ between members. An alloy is one ordered arrangement. A stack with an electrode of pure Fe, Co or Ni has collinear spin, and any other has no spin, even if it's magnetic. A barrier is the distance from the Fermi level to the film's band edge, extrapolated to its outermost cations along the straight line of the electrostatic potential at its middle's atoms, whose slope is the field. In a polar (001) fluorite that line is fitted with a tail from each face, which falls to 31% a plane, so its field is the one that the middle would have without the faces' distortions. These ideal interfaces miss our marks against measured ones, which are rough, oxidised and full of defects. Our 52 barriers with HSE06's edges are a mean of 0.6 eV (28%) off, counting three that we couldn't calculate as wholly wrong, and their changes between electrodes 0.47 eV (94%), with 71% of signs right. In GaN the Fermi level always came out too near the valence band, by up to 1.2 eV. In our own tests, HSE06 in the whole stack differed from its edges alone by a mean of 0.15 eV, and by up to 0.7 (25%). An electrode twice as thick moved two stacks' barriers by up to 0.07 eV (3%), and Quantum ESPRESSO matched VASP's PBEsol barriers to a mean of 0.01 eV (under 1%). Faces of nearly the same energy can have very different barriers, and the search can miss a lower one. Between HfO₂, Hf₀.₅Zr₀.₅O₂ and ZrO₂ on one electrode, beyond the usual shift between those films, 30% of the barriers differed by over 0.25 eV (14% of their mean), and the worst by 2.5 eV, which can reverse the change on switching. So such a difference may come from the face that was found, and not from the film or electrode."], "members": [{"member": "AlN", "note": "Its cell has 25 Å², with an electrode strained by up to 1%. It has doubts on the k-mesh.", "r²SCAN+rVV10": 3.32, "PBEsol": 2.76, "LDA": 2.87, "RPBE": 2.85, "TASK": 4.21}, {"member": "Al₀.₆₇Sc₀.₃₃N", "note": "Its cell has 83 Å², with an electrode strained by up to 1%.", "r²SCAN+rVV10": 2.48, "PBEsol": 2.07, "LDA": 2.03, "RPBE": 2.21, "TASK": 3.04}], "agreement": {"margin": 0.05, "all methods": {"on_each_member's_sign": {"agree": 2, "disagree": 0}, "on_each_pair's_order": {"agree": 1, "disagree": 0}}, "PBEsol against r²SCAN+rVV10": {"on_each_member's_sign": {"agree": 2, "disagree": 0}, "on_each_pair's_order": {"agree": 1, "disagree": 0}, "mean_difference": -0.485, "mean_absolute_difference_as_percent_of_the_mean_size": 16.7, "mean_absolute_difference_in_changes_between_members_as_percent_of_their_mean_size": 17.9}, "LDA against r²SCAN+rVV10": {"on_each_member's_sign": {"agree": 2, "disagree": 0}, "on_each_pair's_order": {"agree": 1, "disagree": 0}, "mean_difference": -0.45, "mean_absolute_difference_as_percent_of_the_mean_size": 15.5, "mean_absolute_difference_in_changes_between_members_as_percent_of_their_mean_size": 0.0}, "RPBE against r²SCAN+rVV10": {"on_each_member's_sign": {"agree": 2, "disagree": 0}, "on_each_pair's_order": {"agree": 1, "disagree": 0}, "mean_difference": -0.37, "mean_absolute_difference_as_percent_of_the_mean_size": 12.8, "mean_absolute_difference_in_changes_between_members_as_percent_of_their_mean_size": 23.8}, "TASK against r²SCAN+rVV10": {"on_each_member's_sign": {"agree": 2, "disagree": 0}, "on_each_pair's_order": {"agree": 1, "disagree": 0}, "mean_difference": 0.725, "mean_absolute_difference_as_percent_of_the_mean_size": 25.0, "mean_absolute_difference_in_changes_between_members_as_percent_of_their_mean_size": 39.3}}}, {"quantity": "the upward polarisation in the film's middle, as a share of the bulk's at the same strain, after relaxing from the upward state", "methods_and_checks": ["Each is a shorted, periodic stack at 0 K, relaxed in r²SCAN+rVV10 in VASP from one domain, with interfaces that the learned potential PET-MAD proposed. The other methods are single points on that structure. The electrodes are strained onto the film, by amounts and in cells that can differ between members. An alloy is one ordered arrangement. A stack with an electrode of pure Fe, Co or Ni has collinear spin, and any other has no spin, even if it's magnetic. The barriers' changes on switching also miss our mark. Eight are a mean of 0.7 eV (130%) from measured ones, which is worse than guessing no change. SrRuO₃'s screening length on BaTiO₃ is 2.1 and 3.4 times two measured ones. An electrode twice as thick moved two stacks' changes by 0.05 eV (14 and 10%). Faces of nearly the same energy can have very different barriers, and the search can miss a lower one. Between HfO₂, Hf₀.₅Zr₀.₅O₂ and ZrO₂ on one electrode, beyond the usual shift between those films, 30% of the barriers differed by over 0.25 eV (14% of their mean), and the worst by 2.5 eV, which can reverse the change on switching. So such a difference may come from the face that was found, and not from the film or electrode."], "members": [{"member": "AlN", "note": "Its cell has 25 Å², with an electrode strained by up to 1%. It has doubts on the k-mesh.", "r²SCAN+rVV10": 1.0}, {"member": "Al₀.₆₇Sc₀.₃₃N", "note": "Its cell has 83 Å², with an electrode strained by up to 1%.", "r²SCAN+rVV10": 1.03}]}, {"quantity": "the downward polarisation in the film's middle, as a share of the bulk's at the same strain, after relaxing from the downward state", "methods_and_checks": ["Each is a shorted, periodic stack at 0 K, relaxed in r²SCAN+rVV10 in VASP from one domain, with interfaces that the learned potential PET-MAD proposed. The other methods are single points on that structure. The electrodes are strained onto the film, by amounts and in cells that can differ between members. An alloy is one ordered arrangement. A stack with an electrode of pure Fe, Co or Ni has collinear spin, and any other has no spin, even if it's magnetic. The barriers' changes on switching also miss our mark. Eight are a mean of 0.7 eV (130%) from measured ones, which is worse than guessing no change. SrRuO₃'s screening length on BaTiO₃ is 2.1 and 3.4 times two measured ones. An electrode twice as thick moved two stacks' changes by 0.05 eV (14 and 10%). Faces of nearly the same energy can have very different barriers, and the search can miss a lower one. Between HfO₂, Hf₀.₅Zr₀.₅O₂ and ZrO₂ on one electrode, beyond the usual shift between those films, 30% of the barriers differed by over 0.25 eV (14% of their mean), and the worst by 2.5 eV, which can reverse the change on switching. So such a difference may come from the face that was found, and not from the film or electrode."], "members": [{"member": "AlN", "note": "Its cell has 25 Å², with an electrode strained by up to 1%. It has doubts on the k-mesh.", "r²SCAN+rVV10": 1.0}, {"member": "Al₀.₆₇Sc₀.₃₃N", "note": "Its cell has 83 Å², with an electrode strained by up to 1%.", "r²SCAN+rVV10": 0.95}]}, {"quantity": "the top electrode's electron barrier with the polarisation pointing away from it, less that with it pointing towards it, in eV", "methods_and_checks": ["Each is a shorted, periodic stack at 0 K, relaxed in r²SCAN+rVV10 in VASP from one domain, with interfaces that the learned potential PET-MAD proposed. The other methods are single points on that structure. The electrodes are strained onto the film, by amounts and in cells that can differ between members. An alloy is one ordered arrangement. A stack with an electrode of pure Fe, Co or Ni has collinear spin, and any other has no spin, even if it's magnetic. A barrier is the distance from the Fermi level to the film's band edge, extrapolated to its outermost cations along the straight line of the electrostatic potential at its middle's atoms, whose slope is the field. In a polar (001) fluorite that line is fitted with a tail from each face, which falls to 31% a plane, so its field is the one that the middle would have without the faces' distortions. A cubic electrode on a perovskite starts from one registry in both polarities, and otherwise each polarity has its own lowest interfaces. A change in their bonding can outweigh the imperfect screening, and reverse the sign. The barriers' changes on switching also miss our mark. Eight are a mean of 0.7 eV (130%) from measured ones, which is worse than guessing no change. SrRuO₃'s screening length on BaTiO₃ is 2.1 and 3.4 times two measured ones. An electrode twice as thick moved two stacks' changes by 0.05 eV (14 and 10%). Faces of nearly the same energy can have very different barriers, and the search can miss a lower one. Between HfO₂, Hf₀.₅Zr₀.₅O₂ and ZrO₂ on one electrode, beyond the usual shift between those films, 30% of the barriers differed by over 0.25 eV (14% of their mean), and the worst by 2.5 eV, which can reverse the change on switching. So such a difference may come from the face that was found, and not from the film or electrode."], "members": [{"member": "AlN", "note": "Its cell has 25 Å², with an electrode strained by up to 1%. It has doubts on the k-mesh.", "r²SCAN+rVV10": 0.1, "PBEsol": 0.05, "LDA": 0.05, "RPBE": 0.06, "TASK": 0.08}, {"member": "Al₀.₆₇Sc₀.₃₃N", "note": "Its cell has 83 Å², with an electrode strained by up to 1%.", "r²SCAN+rVV10": 0.51, "PBEsol": 0.41, "LDA": 0.41, "RPBE": 0.46, "TASK": 0.61}], "agreement": {"margin": 0.05, "all methods": {"on_each_member's_sign": {"agree": 1, "disagree": 0, "too_close_to_tell": 1}, "on_each_pair's_order": {"agree": 1, "disagree": 0}}, "PBEsol against r²SCAN+rVV10": {"on_each_member's_sign": {"agree": 1, "disagree": 0, "too_close_to_tell": 1}, "on_each_pair's_order": {"agree": 1, "disagree": 0}, "mean_difference": -0.075, "mean_absolute_difference_as_percent_of_the_mean_size": 24.6, "mean_absolute_difference_in_changes_between_members_as_percent_of_their_mean_size": 12.2}, "LDA against r²SCAN+rVV10": {"on_each_member's_sign": {"agree": 1, "disagree": 0, "too_close_to_tell": 1}, "on_each_pair's_order": {"agree": 1, "disagree": 0}, "mean_difference": -0.075, "mean_absolute_difference_as_percent_of_the_mean_size": 24.6, "mean_absolute_difference_in_changes_between_members_as_percent_of_their_mean_size": 12.2}, "RPBE against r²SCAN+rVV10": {"on_each_member's_sign": {"agree": 2, "disagree": 0}, "on_each_pair's_order": {"agree": 1, "disagree": 0}, "mean_difference": -0.045, "mean_absolute_difference_as_percent_of_the_mean_size": 14.8, "mean_absolute_difference_in_changes_between_members_as_percent_of_their_mean_size": 2.4}, "TASK against r²SCAN+rVV10": {"on_each_member's_sign": {"agree": 2, "disagree": 0}, "on_each_pair's_order": {"agree": 1, "disagree": 0}, "mean_difference": 0.04, "mean_absolute_difference_as_percent_of_the_mean_size": 19.7, "mean_absolute_difference_in_changes_between_members_as_percent_of_their_mean_size": 29.3}}}, {"quantity": "the top electrode's effective screening length, in Å", "methods_and_checks": ["Each is a shorted, periodic stack at 0 K, relaxed in r²SCAN+rVV10 in VASP from one domain, with interfaces that the learned potential PET-MAD proposed. The other methods are single points on that structure. The electrodes are strained onto the film, by amounts and in cells that can differ between members. An alloy is one ordered arrangement. A stack with an electrode of pure Fe, Co or Ni has collinear spin, and any other has no spin, even if it's magnetic. A barrier is the distance from the Fermi level to the film's band edge, extrapolated to its outermost cations along the straight line of the electrostatic potential at its middle's atoms, whose slope is the field. In a polar (001) fluorite that line is fitted with a tail from each face, which falls to 31% a plane, so its field is the one that the middle would have without the faces' distortions. The effective screening length is ε₀ times the barrier's change on switching, over the displacement field's. A cubic electrode on a perovskite starts from one registry in both polarities, and otherwise each polarity has its own lowest interfaces. A change in their bonding can outweigh the imperfect screening, and reverse the sign. The barriers' changes on switching also miss our mark. Eight are a mean of 0.7 eV (130%) from measured ones, which is worse than guessing no change. SrRuO₃'s screening length on BaTiO₃ is 2.1 and 3.4 times two measured ones. An electrode twice as thick moved two stacks' changes by 0.05 eV (14 and 10%). Faces of nearly the same energy can have very different barriers, and the search can miss a lower one. Between HfO₂, Hf₀.₅Zr₀.₅O₂ and ZrO₂ on one electrode, beyond the usual shift between those films, 30% of the barriers differed by over 0.25 eV (14% of their mean), and the worst by 2.5 eV, which can reverse the change on switching. So such a difference may come from the face that was found, and not from the film or electrode."], "members": [{"member": "AlN", "note": "Its cell has 25 Å², with an electrode strained by up to 1%. It has doubts on the k-mesh.", "r²SCAN+rVV10": 0.003}, {"member": "Al₀.₆₇Sc₀.₃₃N", "note": "Its cell has 83 Å², with an electrode strained by up to 1%.", "r²SCAN+rVV10": 0.022}]}, {"quantity": "the built-in voltage, as the top's electron barrier less the bottom's at no displacement field, in V", "methods_and_checks": ["Each is a shorted, periodic stack at 0 K, relaxed in r²SCAN+rVV10 in VASP from one domain, with interfaces that the learned potential PET-MAD proposed. The other methods are single points on that structure. The electrodes are strained onto the film, by amounts and in cells that can differ between members. An alloy is one ordered arrangement. A stack with an electrode of pure Fe, Co or Ni has collinear spin, and any other has no spin, even if it's magnetic. A barrier is the distance from the Fermi level to the film's band edge, extrapolated to its outermost cations along the straight line of the electrostatic potential at its middle's atoms, whose slope is the field. In a polar (001) fluorite that line is fitted with a tail from each face, which falls to 31% a plane, so its field is the one that the middle would have without the faces' distortions. The four built-in voltages that we checked against measurements were a mean of 1.3 V (about 190%) off, and two had the wrong sign. Faces of nearly the same energy can have very different barriers, and the search can miss a lower one. Between HfO₂, Hf₀.₅Zr₀.₅O₂ and ZrO₂ on one electrode, beyond the usual shift between those films, 30% of the barriers differed by over 0.25 eV (14% of their mean), and the worst by 2.5 eV, which can reverse the change on switching. So such a difference may come from the face that was found, and not from the film or electrode."], "members": [{"member": "AlN", "note": "Its cell has 25 Å², with an electrode strained by up to 1%. It has doubts on the k-mesh.", "r²SCAN+rVV10": 0.1, "PBEsol": 0.08, "LDA": 0.09, "RPBE": 0.08, "TASK": 0.15}, {"member": "Al₀.₆₇Sc₀.₃₃N", "note": "Its cell has 83 Å², with an electrode strained by up to 1%.", "r²SCAN+rVV10": 0.68, "PBEsol": 0.6, "LDA": 0.61, "RPBE": 0.61, "TASK": 0.78}], "agreement": {"margin": 0.05, "all methods": {"on_each_member's_sign": {"agree": 2, "disagree": 0}, "on_each_pair's_order": {"agree": 1, "disagree": 0}}, "PBEsol against r²SCAN+rVV10": {"on_each_member's_sign": {"agree": 2, "disagree": 0}, "on_each_pair's_order": {"agree": 1, "disagree": 0}, "mean_difference": -0.05, "mean_absolute_difference_as_percent_of_the_mean_size": 12.8, "mean_absolute_difference_in_changes_between_members_as_percent_of_their_mean_size": 10.3}, "LDA against r²SCAN+rVV10": {"on_each_member's_sign": {"agree": 2, "disagree": 0}, "on_each_pair's_order": {"agree": 1, "disagree": 0}, "mean_difference": -0.04, "mean_absolute_difference_as_percent_of_the_mean_size": 10.3, "mean_absolute_difference_in_changes_between_members_as_percent_of_their_mean_size": 10.3}, "RPBE against r²SCAN+rVV10": {"on_each_member's_sign": {"agree": 2, "disagree": 0}, "on_each_pair's_order": {"agree": 1, "disagree": 0}, "mean_difference": -0.045, "mean_absolute_difference_as_percent_of_the_mean_size": 11.5, "mean_absolute_difference_in_changes_between_members_as_percent_of_their_mean_size": 8.6}, "TASK against r²SCAN+rVV10": {"on_each_member's_sign": {"agree": 2, "disagree": 0}, "on_each_pair's_order": {"agree": 1, "disagree": 0}, "mean_difference": 0.075, "mean_absolute_difference_as_percent_of_the_mean_size": 19.2, "mean_absolute_difference_in_changes_between_members_as_percent_of_their_mean_size": 8.6}}}, {"quantity": "the energy polarised upwards less downwards, in J/m²", "methods_and_checks": ["Each is a shorted, periodic stack at 0 K, relaxed in r²SCAN+rVV10 in VASP from one domain, with interfaces that the learned potential PET-MAD proposed. The other methods are single points on that structure. The electrodes are strained onto the film, by amounts and in cells that can differ between members. An alloy is one ordered arrangement. A stack with an electrode of pure Fe, Co or Ni has collinear spin, and any other has no spin, even if it's magnetic. These energies have no measured values to be checked against. Faces of nearly the same energy can have very different barriers, and the search can miss a lower one. Between HfO₂, Hf₀.₅Zr₀.₅O₂ and ZrO₂ on one electrode, beyond the usual shift between those films, 30% of the barriers differed by over 0.25 eV (14% of their mean), and the worst by 2.5 eV, which can reverse the change on switching. So such a difference may come from the face that was found, and not from the film or electrode."], "members": [{"member": "AlN", "note": "Its cell has 25 Å², with an electrode strained by up to 1%. It has doubts on the k-mesh.", "r²SCAN+rVV10": -3.39, "PBEsol": -2.98, "LDA": -3.03, "RPBE": -2.92}, {"member": "Al₀.₆₇Sc₀.₃₃N", "note": "Its cell has 83 Å², with an electrode strained by up to 1%.", "r²SCAN+rVV10": -2.74, "PBEsol": -2.53, "LDA": -2.58, "RPBE": -2.38}], "agreement": {"margin": 0.03, "all methods": {"on_each_member's_sign": {"agree": 2, "disagree": 0}, "on_each_pair's_order": {"agree": 1, "disagree": 0}}, "PBEsol against r²SCAN+rVV10": {"on_each_member's_sign": {"agree": 2, "disagree": 0}, "on_each_pair's_order": {"agree": 1, "disagree": 0}, "mean_difference": 0.31, "mean_absolute_difference_as_percent_of_the_mean_size": 10.1, "mean_absolute_difference_in_changes_between_members_as_percent_of_their_mean_size": 30.8}, "LDA against r²SCAN+rVV10": {"on_each_member's_sign": {"agree": 2, "disagree": 0}, "on_each_pair's_order": {"agree": 1, "disagree": 0}, "mean_difference": 0.26, "mean_absolute_difference_as_percent_of_the_mean_size": 8.5, "mean_absolute_difference_in_changes_between_members_as_percent_of_their_mean_size": 30.8}, "RPBE against r²SCAN+rVV10": {"on_each_member's_sign": {"agree": 2, "disagree": 0}, "on_each_pair's_order": {"agree": 1, "disagree": 0}, "mean_difference": 0.415, "mean_absolute_difference_as_percent_of_the_mean_size": 13.5, "mean_absolute_difference_in_changes_between_members_as_percent_of_their_mean_size": 16.9}}}, {"quantity": "the energy of the change, with the film polarised upwards, in eV for each atom or OH added, removed or replaced, against the gases' molecules", "methods_and_checks": ["Each is a shorted, periodic stack at 0 K, relaxed in r²SCAN+rVV10 in VASP from one domain, with interfaces that the learned potential PET-MAD proposed. The other methods are single points on that structure. The electrodes are strained onto the film, by amounts and in cells that can differ between members. An alloy is one ordered arrangement. A stack with an electrode of pure Fe, Co or Ni has collinear spin, and any other has no spin, even if it's magnetic. These energies have no measured values to be checked against. Faces of nearly the same energy can have very different barriers, and the search can miss a lower one. Between HfO₂, Hf₀.₅Zr₀.₅O₂ and ZrO₂ on one electrode, beyond the usual shift between those films, 30% of the barriers differed by over 0.25 eV (14% of their mean), and the worst by 2.5 eV, which can reverse the change on switching. So such a difference may come from the face that was found, and not from the film or electrode."], "members": [{"member": "AlN", "note": "Its cell has 25 Å², with an electrode strained by up to 1%. It has doubts on the k-mesh.", "r²SCAN+rVV10": -0.97, "PBEsol": -0.94, "LDA": -1.33, "RPBE": -0.24}, {"member": "Al₀.₆₇Sc₀.₃₃N", "note": "Its cell has 83 Å², with an electrode strained by up to 1%.", "r²SCAN+rVV10": -1.03, "PBEsol": -1.01, "LDA": -1.37, "RPBE": -0.4}], "agreement": {"margin": 0.05, "all methods": {"on_each_member's_sign": {"agree": 2, "disagree": 0}, "on_each_pair's_order": {"agree": 0, "disagree": 0, "too_close_to_tell": 1}}, "PBEsol against r²SCAN+rVV10": {"on_each_member's_sign": {"agree": 2, "disagree": 0}, "on_each_pair's_order": {"agree": 1, "disagree": 0}, "mean_difference": 0.025, "mean_absolute_difference_as_percent_of_the_mean_size": 2.5, "mean_absolute_difference_in_changes_between_members_as_percent_of_their_mean_size": 16.7}, "LDA against r²SCAN+rVV10": {"on_each_member's_sign": {"agree": 2, "disagree": 0}, "on_each_pair's_order": {"agree": 0, "disagree": 0, "too_close_to_tell": 1}, "mean_difference": -0.35, "mean_absolute_difference_as_percent_of_the_mean_size": 35.0, "mean_absolute_difference_in_changes_between_members_as_percent_of_their_mean_size": 33.3}, "RPBE against r²SCAN+rVV10": {"on_each_member's_sign": {"agree": 2, "disagree": 0}, "on_each_pair's_order": {"agree": 1, "disagree": 0}, "mean_difference": 0.68, "mean_absolute_difference_as_percent_of_the_mean_size": 68.0, "mean_absolute_difference_in_changes_between_members_as_percent_of_their_mean_size": 166.7}}}, {"quantity": "the energy of the change, with the film polarised downwards, in eV for each atom or OH added, removed or replaced, against the gases' molecules", "methods_and_checks": ["Each is a shorted, periodic stack at 0 K, relaxed in r²SCAN+rVV10 in VASP from one domain, with interfaces that the learned potential PET-MAD proposed. The other methods are single points on that structure. The electrodes are strained onto the film, by amounts and in cells that can differ between members. An alloy is one ordered arrangement. A stack with an electrode of pure Fe, Co or Ni has collinear spin, and any other has no spin, even if it's magnetic. These energies have no measured values to be checked against. Faces of nearly the same energy can have very different barriers, and the search can miss a lower one. Between HfO₂, Hf₀.₅Zr₀.₅O₂ and ZrO₂ on one electrode, beyond the usual shift between those films, 30% of the barriers differed by over 0.25 eV (14% of their mean), and the worst by 2.5 eV, which can reverse the change on switching. So such a difference may come from the face that was found, and not from the film or electrode."], "members": [{"member": "AlN", "note": "Its cell has 25 Å², with an electrode strained by up to 1%. It has doubts on the k-mesh.", "r²SCAN+rVV10": 0.79, "PBEsol": 0.61, "LDA": 0.25, "RPBE": 1.28}, {"member": "Al₀.₆₇Sc₀.₃₃N", "note": "Its cell has 83 Å², with an electrode strained by up to 1%.", "r²SCAN+rVV10": 0.54, "PBEsol": 0.45, "LDA": 0.12, "RPBE": 0.97}], "agreement": {"margin": 0.05, "all methods": {"on_each_member's_sign": {"agree": 2, "disagree": 0}, "on_each_pair's_order": {"agree": 1, "disagree": 0}}, "PBEsol against r²SCAN+rVV10": {"on_each_member's_sign": {"agree": 2, "disagree": 0}, "on_each_pair's_order": {"agree": 1, "disagree": 0}, "mean_difference": -0.135, "mean_absolute_difference_as_percent_of_the_mean_size": 20.3, "mean_absolute_difference_in_changes_between_members_as_percent_of_their_mean_size": 36.0}, "LDA against r²SCAN+rVV10": {"on_each_member's_sign": {"agree": 2, "disagree": 0}, "on_each_pair's_order": {"agree": 1, "disagree": 0}, "mean_difference": -0.48, "mean_absolute_difference_as_percent_of_the_mean_size": 72.2, "mean_absolute_difference_in_changes_between_members_as_percent_of_their_mean_size": 48.0}, "RPBE against r²SCAN+rVV10": {"on_each_member's_sign": {"agree": 2, "disagree": 0}, "on_each_pair's_order": {"agree": 1, "disagree": 0}, "mean_difference": 0.46, "mean_absolute_difference_as_percent_of_the_mean_size": 69.2, "mean_absolute_difference_in_changes_between_members_as_percent_of_their_mean_size": 24.0}}}]}